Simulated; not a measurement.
{"material": "amorphous Ge₃₂Sb₂₇Te₄₁", "family": "selector and phase-change alloys", "design": {"base": "Te", "second": "Ge", "second_percent": 32, "third": "Sb", "third_percent": 27, "fourth": null, "fourth_percent": 0}, "nominal_atomic_percent": {"Ge": 32.0, "Sb": 27.0, "Te": 41.0}, "method": "One cell of this glass, which learned potentials quenched from the melt and DFT then relaxed. One cell's values scatter about the glass's. The melts were cooled under a load, which was chosen to bring six trial glasses near their measured densities. So fast a quench leaves more disorder than a real glass has, and the composition may really crystallise or unmix. VASP then calculated the cells in r²SCAN+rVV10 at one k-point, without spin. A cell counts as relaxed if no force is over 0.15 eV/Å. A learned potential proposes how the ions follow a strain or a field, and directions in which it slides are pinned. That can leave one cell's modulus a fifth too high. The moduli are Voigt's averages, an upper bound. Neighbours are counted within 0.4 Å of the sum of their covalent radii but not across four-membered rings, and their means are over the atoms. The mean bond length averages each kind of bond's median. The formation energy is from the elements' crystals and molecules, whose runs had their own cutoff and k-meshes, with no correction. The electrons' responses are plain r²SCAN's. The spectrum is of independent electrons on a finer mesh, with the empty bands raised by HSE06's shift. Tauc's line is fitted where α is 100,000 to 400,000 per cm. The index is at 1550 nm, from that spectrum alone. The index leaves out the defects' absorption, below the Tauc gap or under 0.25 eV in r²SCAN. A nearly gapless cell's index can be a fifth from the others'.", "check_against_measurements": {"summary": "Against measurements on chalcogenide films and glasses, this method's mean error, and its root-mean-square error in a change, were: density 3% low and 4% (32 cases, and 1 with no value); Young's modulus 14% low and 20% (32 cases); index 7% high and 11% (18 cases); dielectric constant κ 4% high and 24% (8 cases, and 2 with no value); Tauc gap 22% low and 29% (27 cases). Over amorphous materials of all sorts, they were 1% high and 2% for 50 bond lengths, and 1% high and 13% for 53 coordination numbers. Between like materials the Tauc gap did no better than predicting no change. There were too few cases to judge dielectric constant κ. No formation energy or thermal conductivity was compared.", "properties": {"density": {"bar": "met", "least_change_taken_as_resolved": "10%"}, "Young's modulus": {"bar": "missed, with an error in a change of 20%, against a bar of 13% and 44% for predicting no change", "least_change_taken_as_resolved": "22%"}, "refractive index": {"bar": "missed, with an error in a change of 11%, against a bar of 3.5% and 22% for predicting no change", "least_change_taken_as_resolved": "13%"}, "mean bond length": {"bar": "missed, with an error in a change of 2.7% among films, against a bar of 2% and 22% for predicting no change", "least_change_taken_as_resolved": "4%"}, "mean coordination number": {"bar": "missed, with an error in a change of 13% (15% among films), against a bar of 10% and 69% for predicting no change", "least_change_taken_as_resolved": "17%"}}, "failed": {"Tauc gap, between like materials": "an error in a change of 29%, against a bar of 9% and 24% for predicting no change"}}, "doubts": ["Its gap in r²SCAN is under 0.25 eV on the spectrum's finer mesh, and defect levels often inflate such a cell's ε∞, which here is 20.4."], "atoms_in_the_cell": {"Ge": 31, "Sb": 26, "Te": 40}, "density_g_per_cm3": 5.636, "youngs_modulus_gpa": 28.791, "mean_coordination": 3.031, "mean_bond_length_angstrom": 2.746, "formation_energy_ev_per_atom": 0.07, "refractive_index": 5.044, "tauc_gap_ev": 0.453, "bulk_modulus_gpa": 18.573, "shear_modulus_gpa": 11.594, "electronic_dielectric_constant": 20.384, "hse06_gap_between_levels_at_gamma_ev": 0.561, "failures": [], "structure_from_the_learned_potential": {"cubic_cell_side_angstrom": 14.395, "positions_angstrom": {"Ge": [[4.745, 12.003, 10.621], [10.587, 13.435, 5.829], [2.705, 13.867, 2.148], [8.013, 14.004, 13.561], [8.676, 10.764, 7.207], [11.689, 11.902, 10.019], [8.688, 13.441, 2.786], [10.581, 9.213, 7.799], [13.969, 12.099, 3.883], [13.656, 7.782, 0.076], [4.831, 1.654, 10.534], [1.762, 0.474, 6.49], [11.052, 4.314, 1.026], [6.893, 9.145, 7.372], [13.288, 3.705, 0.083], [14.198, 4.107, 7.337], [1.168, 13.519, 10.237], [4.142, 6.06, 6.012], [9.358, 3.28, 13.957], [11.892, 4.365, 10.006], [12.491, 13.969, 4.374], [3.813, 7.986, 9.149], [6.372, 7.209, 5.886], [8.705, 6.214, 3.488], [4.142, 3.576, 6.89], [0.638, 9.411, 1.398], [10.124, 1.412, 10.408], [7.26, 8.106, 9.533], [5.318, 7.377, 1.73], [13.532, 10.116, 5.209], [10.283, 12.824, 13.807]], "Sb": [[2.748, 5.126, 14.217], [0.529, 10.462, 7.534], [14.107, 1.567, 4.943], [1.916, 12.545, 14.342], [5.389, 13.991, 2.262], [3.857, 2.578, 0.493], [11.279, 9.454, 3.922], [8.737, 5.22, 12.156], [9.315, 11.407, 4.715], [6.466, 0.038, 6.894], [3.205, 10.09, 0.905], [12.897, 9.581, 9.416], [1.736, 1.927, 2.364], [7.841, 12.712, 8.897], [3.721, 8.112, 11.903], [14.027, 1.157, 0.583], [12.21, 2.418, 6.979], [3.521, 10.291, 3.841], [6.16, 12.252, 0.031], [14.102, 10.304, 12.232], [5.312, 3.476, 2.87], [12.795, 5.979, 3.935], [0.617, 4.204, 12.398], [2.058, 12.706, 4.406], [8.477, 7.46, 14.036], [10.481, 13.739, 8.485]], "Te": [[4.064, 1.829, 4.916], [9.733, 7.505, 9.624], [0.77, 4.845, 5.078], [1.953, 2.881, 8.386], [11.527, 5.678, 12.234], [8.893, 11.187, 1.093], [10.416, 7.504, 5.738], [2.179, 10.962, 10.496], [4.02, 14.008, 8.915], [7.141, 5.386, 1.212], [13.035, 1.948, 9.737], [4.589, 10.189, 7.829], [11.17, 1.739, 12.912], [0.096, 5.596, 1.611], [6.982, 8.492, 3.586], [5.694, 6.095, 8.948], [3.686, 5.815, 3.312], [13.395, 6.087, 8.773], [10.796, 6.92, 1.31], [7.416, 0.755, 11.215], [1.261, 1.418, 12.687], [13.449, 11.509, 1.418], [6.47, 9.145, 11.803], [2.058, 7.094, 7.41], [8.853, 0.979, 5.42], [5.743, 12.153, 4.321], [9.526, 3.696, 9.118], [0.787, 8.529, 3.911], [9.704, 11.125, 11.593], [4.491, 5.39, 12.022], [4.147, 13.646, 12.847], [14.236, 13.254, 7.798], [13.201, 13.134, 11.748], [6.281, 2.629, 8.338], [11.087, 3.713, 3.601], [0.596, 7.384, 12.205], [7.53, 4.905, 5.633], [11.157, 0.055, 2.194], [7.773, 1.654, 0.865], [11.466, 9.374, 13.172]]}}, "structure_relaxed_by_dft": {"cubic_cell_side_angstrom": 14.581, "positions_angstrom": {"Ge": [[4.783, 11.928, 10.542], [10.765, 13.571, 5.942], [2.675, 14.055, 2.105], [7.999, 14.168, 13.638], [8.789, 10.883, 7.187], [11.835, 12.087, 10.162], [9.003, 14.047, 2.737], [10.78, 9.509, 7.939], [14.081, 12.3, 3.888], [13.863, 7.946, 0.019], [4.586, 1.431, 10.311], [1.716, 0.429, 6.475], [11.302, 4.314, 1.049], [7.061, 9.187, 7.521], [13.602, 3.821, 0.132], [14.354, 4.185, 7.438], [1.26, 13.574, 10.284], [4.347, 6.067, 6.189], [9.612, 3.2, 14.183], [11.968, 4.33, 10.181], [12.627, 14.196, 4.442], [4.033, 7.895, 9.364], [6.612, 7.193, 6.054], [9.097, 6.066, 3.73], [4.143, 3.582, 6.963], [0.586, 9.561, 1.471], [9.596, 1.405, 10.581], [7.519, 8.235, 9.724], [5.593, 7.316, 1.919], [13.532, 10.33, 5.231], [10.381, 13.116, 13.81]], "Sb": [[2.75, 5.182, 14.353], [0.441, 10.614, 7.56], [14.209, 1.614, 5.064], [1.975, 12.606, 14.523], [5.371, 14.251, 2.273], [3.78, 2.578, 0.44], [11.268, 9.67, 3.919], [8.826, 5.161, 12.479], [9.362, 11.673, 4.702], [6.679, 14.572, 6.793], [3.189, 10.204, 1.052], [13.12, 9.727, 9.578], [1.669, 1.944, 2.294], [8.025, 12.889, 8.815], [3.811, 8.197, 12.1], [14.246, 1.184, 0.354], [12.374, 2.455, 7.102], [3.541, 10.53, 3.968], [6.145, 12.462, 0.086], [14.265, 10.483, 12.323], [5.187, 3.498, 2.911], [12.974, 6.176, 3.931], [0.64, 4.302, 12.521], [2.008, 12.913, 4.399], [8.523, 7.344, 14.436], [10.657, 14.014, 8.639]], "Te": [[4.023, 1.852, 4.984], [10.029, 7.774, 9.824], [0.721, 5.031, 5.195], [1.964, 2.932, 8.453], [11.607, 5.683, 12.411], [9.011, 11.682, 1.087], [10.618, 7.767, 5.89], [2.214, 10.961, 10.48], [4.075, 13.89, 8.716], [7.366, 5.274, 1.512], [13.275, 2.004, 9.826], [4.68, 10.114, 7.991], [11.211, 1.732, 12.752], [0.154, 5.723, 1.664], [6.981, 8.588, 3.832], [6.036, 6.123, 9.267], [3.756, 5.921, 3.524], [13.447, 6.095, 8.906], [10.977, 6.93, 1.271], [7.065, 1.36, 11.748], [1.46, 1.513, 12.728], [13.516, 11.637, 1.459], [6.6, 9.302, 11.92], [2.263, 7.004, 7.631], [9.093, 1.045, 5.544], [5.795, 12.279, 4.215], [9.573, 3.817, 9.292], [0.587, 8.63, 3.974], [9.852, 11.292, 11.76], [4.635, 5.477, 12.303], [4.133, 13.62, 12.914], [14.409, 13.369, 7.87], [13.455, 13.316, 11.86], [6.231, 2.514, 8.363], [11.086, 3.867, 3.676], [0.671, 7.52, 12.355], [7.81, 4.893, 5.842], [11.505, 0.321, 2.189], [7.985, 1.545, 0.931], [11.705, 9.565, 13.349]]}}, "run_times": ["melt and quench on a learned NEP in LAMMPS, and an anneal on PET-MAD-S 1.6, 6 runs (97 to 103 atoms): 675 to 1,376 s each on 4 vCPUs (AMD EPYC, Intel Xeon).", "r²SCAN+rVV10 relaxation in VASP, 6 runs (97 to 103 atoms): 442 to 2,721 s each on 16 vCPUs (AMD EPYC, Intel Xeon).", "r²SCAN response to a field in VASP (97 atoms): 3,889 s on 16 vCPUs (AMD EPYC).", "r²SCAN+rVV10 force constants in VASP (97 atoms): 601 s on 16 vCPUs (AMD EPYC).", "r²SCAN+rVV10 elastic constants in VASP, 6 runs (97 to 103 atoms): 641 to 1,287 s each on 16 vCPUs (AMD EPYC, Intel Xeon).", "HSE06 levels in VASP, 4 runs (97 to 103 atoms): 133 to 263 s each on 16 vCPUs (AMD EPYC, Intel Xeon).", "r²SCAN optical spectrum in VASP, 4 runs (97 to 103 atoms): 397 to 633 s each on 16 vCPUs (AMD EPYC, Intel Xeon).", "r²SCAN response to a field in VASP, with no result, 3 runs: 52 to 5,113 s each on 16 vCPUs (AMD EPYC, Intel Xeon)."]}